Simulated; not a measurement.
{"material": "amorphous Al₆₁Zr₂₅Ti₁₄ oxide", "nominal_atomic_percent": {"Al": 22.63, "O": 62.89, "Ti": 5.19, "Zr": 9.28}, "how_its_cells_were_made": "The learned potential PET-MAD-S 1.6 cooled 6 melts of about 97 atoms (starting temperature 3500 to 3800 K) at 76 to 84 K/ps, with its pressure corrected to DFT's, to 45% of their starting temperature, and then to 300 K in a few ps. VASP, in r²SCAN+rVV10 without spin, then relaxed each glass's atoms and volume at 0 K. Springs kept the hot anions from pairing. So fast a quench leaves more disorder than a real glass has, and the composition may really crystallise or unmix.", "cell": "Number 5 of 6. One cell's values scatter about the glass's.", "atoms_in_the_cell": {"Al": 22, "O": 61, "Ti": 5, "Zr": 9}, "structure": {"method": "A learned potential's quench, last relaxed in r²SCAN+rVV10 by our DFT code.", "cubic_cell_side_angstrom": 10.248, "positions_angstrom": {"Al": [[8.26, 4.49, 0.6], [0.76, 7.37, 4.19], [6.54, 1.69, 2.32], [1.82, 1.84, 2.21], [7.9, 1.35, 0.08], [8.22, 6.52, 8.46], [4.97, 0.86, 8.63], [6.8, 7.4, 2.56], [2.89, 1.35, 5.91], [7.29, 9.07, 8.31], [2.95, 9.73, 0.82], [0.06, 2.03, 4.3], [2.44, 6.79, 10.05], [5.77, 9.56, 0.71], [5.59, 6.09, 5.04], [9.56, 2.56, 8.55], [10.06, 10.18, 6.02], [2.4, 1.33, 8.89], [5.51, 3.23, 4.11], [3.94, 6.08, 7.86], [1.19, 4.47, 1.84], [4.38, 0.84, 3.45]], "O": [[6.38, 3.36, 5.7], [4.89, 5.36, 6.54], [7.52, 4.88, 7.72], [6.28, 2.13, 0.53], [9.35, 3.56, 4.53], [6.49, 4.83, 0.54], [8.14, 9.59, 6.65], [4.94, 4.73, 8.87], [0.6, 9.77, 7.52], [10.08, 8.76, 4.94], [3.37, 7.45, 6.9], [4.08, 7.12, 9.35], [7.09, 3.6, 3.02], [6.1, 2.08, 7.85], [5.77, 9.83, 7.54], [4.84, 2.58, 2.48], [6.6, 7.27, 8.68], [9.21, 0.86, 9.14], [8.83, 8.27, 8.9], [4.36, 9.94, 10.0], [3.88, 2.15, 9.45], [4.1, 5.49, 1.07], [2.99, 0.55, 2.26], [0.25, 7.91, 2.6], [6.21, 1.41, 4.2], [1.28, 5.9, 0.82], [1.69, 0.23, 10.09], [6.93, 10.12, 9.76], [3.37, 0.58, 7.51], [6.07, 7.75, 5.78], [8.75, 2.47, 6.91], [9.67, 6.2, 4.52], [1.14, 4.83, 6.02], [8.99, 6.7, 6.9], [8.07, 6.25, 2.14], [2.51, 7.52, 4.27], [3.82, 2.32, 4.64], [1.12, 1.17, 5.54], [5.55, 0.04, 2.27], [7.73, 8.56, 3.49], [0.35, 1.06, 2.75], [7.35, 5.72, 4.83], [2.18, 3.18, 1.14], [9.46, 9.24, 0.85], [6.09, 7.84, 1.01], [8.58, 3.02, 9.97], [2.01, 5.3, 3.2], [2.4, 5.47, 8.61], [3.77, 10.19, 4.93], [8.97, 0.87, 4.79], [2.97, 8.03, 1.27], [1.5, 2.95, 3.62], [10.03, 4.32, 8.06], [8.08, 0.95, 1.85], [8.86, 5.85, 9.92], [4.54, 4.82, 4.14], [1.07, 7.91, 9.65], [2.82, 3.1, 6.7], [1.11, 2.41, 8.52], [9.62, 4.32, 1.9], [5.35, 7.04, 3.46]], "Ti": [[6.0, 3.98, 7.45], [0.06, 9.52, 9.17], [8.43, 4.81, 3.39], [1.59, 4.11, 7.71], [5.6, 6.35, 10.09]], "Zr": [[8.19, 7.74, 5.37], [4.43, 8.88, 6.31], [3.47, 6.7, 2.73], [9.32, 9.75, 2.77], [2.69, 4.11, 4.78], [7.28, 1.41, 6.04], [9.22, 4.73, 6.24], [9.91, 7.23, 0.77], [4.67, 3.47, 0.57]]}}, "density": {"method": "The volume that VASP's r²SCAN+rVV10 gave after the learned potential's quench.", "known_error": "It was 4% from the measured density (root mean square) in 45 oxide glasses and dense films.", "g_per_cm3": 4.06}, "thermal_conductivity": {"method": "Calculated by the harmonic theory of Allen and Feldman, in r²SCAN+rVV10 without spin, by our plane-wave PAW DFT code. That relaxed the cell's atoms again at its volume, to 0.003 eV/Å, and found its force constants by perturbation theory, at 500 eV and Γ. They were interpolated to 4×4×4 wavevectors, with the long-ranged forces of the Born charges. A mode's diffusivity sums its couplings to the others by the heat flux, and we gave that sum's delta function a Gaussian's standard deviation of 1.4 meV, which is four spacings of the lower half of the modes. The modes have Bose–Einstein statistics, and the structure is frozen at every temperature. Anharmonicity, the long free paths of sound waves, any electrons' heat and a film's interfaces are left out.", "known_error": "It usually reads low, and it failed its check on films. For about 55 bulk oxide glasses at room temperature, it gave a median 0.8 of the measured value, and 0.65 to 1.1 for eight in ten. About a quarter of those were measured as diffusivities, which we multiplied by our own heat capacities. For 19 oxide and nitride films the median was 0.8 too, but that range was 0.5 to 1.6, and it predicted the changes between one laboratory's films no better than assuming none. In–Zn and In–Ga–Zn oxides read 0.45 to 0.75, and no oxide of Hf or Zr could be checked. Other temperatures are nearly unchecked, and the cold values can be much lower still, as Si₃N₄'s was at 100 K.", "at_300_k_w_per_m_k": 1.3, "along_x_y_and_z_at_300_k_w_per_m_k": [1.32, 1.27, 1.32], "by_temperature_w_per_m_k": {"100 K": 0.525, "150 K": 0.808, "200 K": 1.03, "250 K": 1.19, "300 K": 1.3, "400 K": 1.46, "500 K": 1.54, "600 K": 1.59}}, "dielectric_response": {"method": "Perturbation theory in r²SCAN+rVV10 by our DFT code, on a shifted 2×2×2 mesh, with the ions' part from the harmonic modes at Γ. One soft mode can dominate that part in a cell.", "known_error": "These weren't themselves checked against measurements. In 356 oxide cells both constants were a median 2% above those of a method in VASP, whose static constant erred by about 25% against measured oxides. That one was 1.6 to 1.8 times too high for five of nine films with much La or Zr, and only 0.4 to 0.6 of the four highest measured constants, those of Nb₂O₅, SrTa₂O₆, LaLuO₃ and a bismuth borate.", "electronic_dielectric_constant": 3.74, "static_dielectric_constant": 16.1, "mean_born_charges_e": {"Al": 3.05, "O": -2.16, "Ti": 4.42, "Zr": 4.73}}, "run_times": ["r²SCAN+rVV10 relaxation, perturbation theory with a field and Allen–Feldman sums in our DFT code (97 atoms): 391 s on 16 vCPUs (AMD EPYC)."]}